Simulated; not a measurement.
{"formula": "CaPd2Zn2", "space_group": "I4/mmm", "property": "relaxed structure and formation energy", "method": {"name": "r²SCAN", "program": "dft", "known_error": "On alloys and other crystals with few anions or none in our tests, it missed measured formation enthalpies by 0.05 eV per atom and volumes by 1.5% on average. Its competing phases and elements may have used any of our builds. Put on one zero, their energies agreed within 0.13 meV per atom in nine of ten, but about one magnetic run in fifty ended in another state."}, "notes": ["A learned potential took the relaxation's first steps, and DFT finished it. No distortion of lower symmetry was looked for, except any that an order of spins or orbitals brings, so the crystal may be unstable against one.", "The hull is built from a list of measured and predicted phases of these elements, in the same method. Most of those were relaxed by a learned potential and then loosely by DFT, which in a few left the potential's cell as it was.", "In our tests the cohesive energies of 22 transition metals missed by 0.4 eV per atom on average, and a compound carries its elements' errors in proportion.", "The states at the Fermi level are averaged over about 0.1 eV.", "A label such as Pd1 counts that element's sites, in the structure's order.", "The formation energy is relative to fcc Ca, fcc Pd (ferromagnetic in r²SCAN, unlike the real metal; the moments lower that metal by about 10 meV per Pd atom) and hcp Zn.", "Our list of phases has no other structure of this formula, so none was compared."], "structure": {"cell": {"a": 4.146, "c": 21.527}, "sites": [["Ca", "4e", 0, 0, 0.13], ["Pd", "4d", 0, 0.5, 0.25], ["Pd", "4e", 0, 0, 0.4322], ["Zn", "4c", 0, 0.5, 0], ["Zn", "4e", 0, 0, 0.3167]], "relaxed_in": "r²SCAN", "before_relaxation": {"source": "a calculated one from the Alexandria database", "space_group": "I4/mmm", "cell": {"a": 4.159, "c": 22.035}, "sites": [["Ca", "4e", 0, 0, 0.1305], ["Pd", "4d", 0, 0.5, 0.25], ["Pd", "4e", 0, 0, 0.4314], ["Zn", "4c", 0, 0.5, 0], ["Zn", "4e", 0, 0, 0.3173]]}}, "values": {"formation_energy_eV_per_atom": -0.604, "energy_above_hull_meV_per_atom": 34, "cohesive_energy_eV_per_atom": 3.25, "band_gap_eV": 0.0, "states_at_fermi_level_per_eV_per_atom": 0.33, "unenhanced_sommerfeld_coefficient_mJ_per_K2_per_mol_of_atoms": 0.79, "density_g_per_cm3": 6.89, "volume_Å3_per_atom": 18.51, "magnetic_order": "none", "dimensions_of_bonding": 3, "is_polar": false, "nearest_neighbours_Å": {"Pd–Zn": 2.48, "Ca–Zn": 3.15}, "neighbours": {"Ca": "8 Zn (4 at 3.15 and 4 at 3.48 Å) and 8 Pd (4 at 3.22 and 4 at 3.31 Å)", "Pd1": "4 Zn at 2.52 Å, 4 Pd at 2.93 Å and 4 Ca at 3.31 Å [distorted cuboctahedron]", "Pd2": "5 Zn (1 at 2.48 and 4 at 2.54 Å), 1 Pd at 2.92 Å and 4 Ca at 3.22 Å", "Zn1": "4 Pd at 2.54 Å, 4 Zn at 2.93 Å and 4 Ca at 3.48 Å", "Zn2": "5 Pd (1 at 2.48 and 4 at 2.52 Å) and 4 Ca at 3.15 Å"}, "lowest_mixture_of_other_formulas": [{"formula": "CaPd2Zn3", "space_group": "P6/mmm", "share_of_atoms": 0.6, "formation_energy_eV_per_atom": -0.596, "structure_is_by_analogy": true}, {"formula": "Ca2Pd3Zn", "space_group": "R-3m", "share_of_atoms": 0.3, "formation_energy_eV_per_atom": -0.733, "structure_is_from": "Alexandria"}, {"formula": "PdZn", "space_group": "P4/mmm", "share_of_atoms": 0.1, "formation_energy_eV_per_atom": -0.596, "structure_is_from": "the Materials Project"}], "energy_above_that_mixture_meV_per_atom": 34}, "notes_on_the_results": {"notes": ["No lower state came from starting with parallel spins."]}, "run_times": {"relaxation_and_ground_state": ["The learned potential PET-MAD, first guess at the structure, which DFT may not use (10 atoms): 10 s on 4 vCPUs (AMD EPYC).", "r²SCAN single point, 5 runs (10 atoms): from 9 s (243 k-points, light settings) to 20 s (576 k-points) on 4 vCPUs (AMD EPYC), summing to 70 s.", "r²SCAN relaxation (10 atoms, 243 k-points, 5 steps): 8 s on 16 vCPUs (AMD EPYC).", "r²SCAN single point with band energies (10 atoms, 256 k-points, bands at 119 k-points): 9 s on 16 vCPUs (AMD EPYC).", "Together these used 9.9 vCPU-minutes."]}}